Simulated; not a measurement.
{"formula": "Ca3Ga2Si3O12", "space_group": "Ia-3d", "property": "pair of antisites", "of": {"defect": "Ga and Si on each other's sites", "charge": 0}, "method": {"name": "r²SCAN supercell, relaxed in a fixed cell", "program": "dft", "known_error": "It wasn't checked against measurement; in our tests larger cells changed it by up to 0.52 eV, and may change it by more where the two atoms aren't neighbours or leave their sites."}, "notes": ["Two nearby atoms of unlike elements, from among Ca, Ga and Si, were exchanged in a supercell of 80 atoms that repeats every 10.4 Å, and all atoms were relaxed in the fixed cell.", "Only the neutral defect was calculated, though in a crystal with a gap a charged one may cost less.", "The remaining notes are on the crystal's structure and ground state.", "The gap in r²SCAN is typically 20 to 30% too narrow, by our tests."], "values": {"energy_to_exchange_two_nearby_atoms_eV": 1.53}, "structure": {"cell": {"a": 11.982}, "sites": [["Ca", "24c", 0.125, 0, 0.25], ["Ga", "16a", 0, 0, 0], ["Si", "24d", 0.375, 0, 0.25], ["O", "96h", 0.0388, 0.0477, 0.6542]], "relaxed_in": "r²SCAN", "starting_structure": "a calculated one from the Materials Project"}, "ground_state": {"method": "r²SCAN", "program": "dft", "energy_above_hull_meV_per_atom": 0, "magnetic_order": "none"}, "notes_on_the_results": {"notes": ["The cheapest pair is Ga–Si (3.35 Å), whose exchange takes 1.53 eV.", "The mean distance to the atoms that were nearest to each site goes from 1.99 to 1.83 Å with Si on Ga's site (6 O) and from 1.65 to 1.85 Å with Ga on Si's site (4 O). The only distance that shortens by 0.4 Å or more, to under 3.6 Å, is O–O, from 3.98 to 3.57 Å.", "The crystal's gap in r²SCAN is 5.29 eV, and the swap leaves no level deep in it, and no free electrons or holes.", "A learned potential (PET-OMat) gave DFT its first guess, and found no other low minimum by pushing the atoms around this pair, leaving aside any in which it goes back. Further pairs were relaxed only with that potential, which puts Ca–Ga (3.35 Å) and Ca–Si (3.00 Å) higher, though it can misrank them."]}, "run_times": {"this_property": ["The learned potential PET-OMat, relaxations of a supercell with an antisite pair (80 atoms, 3 defect positions): 59 s on 16 vCPUs (Intel Xeon).", "r²SCAN relaxation in a fixed cell, 2 runs (80 atoms, 2×2×2 k-mesh): 12 s (5 steps) and 25 s (4 steps) on 16 vCPUs.", "r²SCAN single point, 3 runs (80 atoms): from 36 s (2×2×2 k-mesh, spin-polarised) to 52 s (3×3×3 k-mesh) on 16 vCPUs (Intel Xeon), summing to 2.1 min.", "r²SCAN single point, 2 runs (80 atoms): 23 s (3×3×3 k-mesh) and 32 s (2×2×2 k-mesh) on 4 vCPUs (Intel Xeon).", "Together these used 63 vCPU-minutes.", "Its runs, timed or not, include those on the perfect crystal."]}}